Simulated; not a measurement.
{"formula": "BaIn2P2", "space_group": "P2_1/m", "property": "a calculation that gave no result", "of": {"calculation": "a search for hops in a learned potential", "settings": {"ion": "P", "by": "interstitial"}}, "method": {"name": "a search for hops in a learned potential, for the crystal as relaxed in r²SCAN+rVV10", "program": "UPET 0.3.1, and the DFT code"}, "caution": "The crystal's structure or ground state is in some doubt; see the notes after the results.", "structure": {"cell": {"a": 10.015, "b": 4.187, "c": 13.033, "beta": 95.31}, "sites": [["Ba", "2e", 0.0525, 0.25, 0.344], ["Ba", "2e", 0.66, 0.25, 0.9106], ["In", "2e", 0.0525, 0.25, 0.9041], ["In", "2e", 0.2724, 0.25, 0.7828], ["In", "2e", 0.4541, 0.25, 0.3365], ["In", "2e", 0.6872, 0.25, 0.467], ["P", "2e", 0.1079, 0.25, 0.1053], ["P", "2e", 0.1755, 0.25, 0.5888], ["P", "2e", 0.5773, 0.25, 0.1629], ["P", "2e", 0.7036, 0.25, 0.6669]], "relaxed_in": "r²SCAN+rVV10", "starting_structure": "a measured one from the Crystallography Open Database"}, "ground_state": {"method": "r²SCAN+rVV10", "program": "dft", "energy_above_hull_meV_per_atom": 0, "magnetic_order": "none"}, "notes_on_the_results": {"notes": ["No barrier is given for interstitial P, since the learned potential PET-MAD lets the extra P bond to another, as a neutral atom would and an ion wouldn't, so it may have missed the ion's own hops. So DFT had no sound path to calculate. The search ran in the learned potential PET-MAD, in a supercell of 60 atoms that repeats every 10.0 Å, with the crystal's lattice held. The interstitial and its saddles were then relaxed again in a cell of 240 atoms (20.0 Å), whose energies are given. The potential has no notion of charge. The interstitial can rest in several forms. Form A is at (0.75, 0.17, 0.15), with 2 In at 2.49 to 2.76 Å, 1 more In at 3.04 Å, 2 Ba at 3.20 to 3.73 Å and 1 P at 2.17 Å. Form B, which is as low, is at (0.68, 0.02, 0.10), with 1 In at 2.46 Å, 2 Ba at 2.98 to 3.30 Å and 1 P at 2.13 Å. Form C, which is 0.08 eV higher, is at (0.15, 0.18, 0.71), with 2 In at 2.44 to 2.79 Å, 2 Ba at 2.98 to 3.16 Å and 1 P at 2.13 Å. Form D, which is 0.15 eV higher, is at (0.21, 0.25, 0.99), with 1 In at 2.47 Å, 2 Ba at 2.95 Å and 1 P at 2.14 Å. Energies are counted from the interstitial's lowest form. The interstitial's lowest hops are one from form A to form B, of 1.05 Å, with its saddle at 0.05 eV; one from form B to form B, in which 2 atoms move, but not in step, by 5.12 and 1.63 Å, at 0.59 eV; one from form A to form B, in which 2 atoms move, but not in step, by 5.12 and 1.75 Å, at 0.59 eV; one from form B to form B, in which 2 atoms move, but not in step, by 4.27 and 1.63 Å, at 0.59 eV; another from form B to form B, in which 2 atoms move, but not in step, by 4.27 and 1.63 Å, at 0.60 eV. Of 40 candidate hops, 32 were followed to a saddle. The search dropped 4 of the 40 beforehand, for lying over about 5 eV halfway or for sliding to another resting place. As the potential relaxes them, without DFT, the hops that it followed to a saddle cross the crystal along b at 0.59 eV. That figure doesn't count as a value. As the potential relaxes it, a form of the interstitial has equivalent places 0.7 Å apart, which the search counts as one. No saddle was sought for the step between them, so if the path needs that step, the barrier may be higher. Every barrier, place, length and energy here, but the perfect crystal's, comes from structures that the learned potential relaxed and DFT didn't. In the supercell the potential has 0.63 eV for the saddle that limits its own easiest path, and on the same structures, with no atom moved, a second potential, PET-OMat, has 0.55 eV.", "The remaining notes are on the crystal's structure and ground state.", "Learned potentials relaxed some other structures of this formula and put them higher, and DFT didn't calculate them, so one may still be lower.", "At its size, the gap in r²SCAN+rVV10 is typically 20 to 40% too narrow, by our tests, and can be under half the real one."]}, "run_times": {"this_calculation": ["The learned potential PET-MAD, relaxations and nudged elastic bands for an interstitial's hops, then single points of the smaller cell in PET-OMat (61 atoms, at least 32 paths, minima and saddles relaxed again with 241 atoms): 3.4 h on 16 vCPUs (Intel Xeon)."]}}